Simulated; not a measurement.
{"formula": "Li3Sc2TiS6", "space_group": "C2/m", "property": "effective masses", "method": {"name": "r²SCAN without spin–orbit coupling or phonons, as the bare bands' conductivity masses, averaged over each edge's carriers at 300 K", "program": "The DFT code and BoltzTraP2 26.3.1", "known_error": "We have no test on magnets or on bands as narrow as its holes', whose masses depend strongly on the functional, and whose real carriers often hop as small polarons."}, "notes": ["A carrier's mass is the harmonic mean over directions.", "The distance to the next band is the least at one k-point, among the states within 0.1 eV of the edge.", "The moments are held in their order, which a real crystal may have lost at 300 K. Another order, even of nearly the same energy, can halve or double a heavy mass.", "The remaining notes are on the crystal's structure and ground state.", "r²SCAN can choose the wrong magnetic order, or give one to a crystal that really has none."], "caution": "Some of these results are doubtful; see the notes after them.", "values": {"electron_mass_mₑ": 0.85, "electron_masses_by_direction_mₑ": {"at 15° from a": 0.57, "along b": 1.1, "at 15° from the normal to the ab plane": 1.2}, "electron_density_of_states_mass_mₑ": 1.8, "effective_density_of_conduction_states_at_300_K_per_cm3": 5.9e+19, "distance_to_the_next_conduction_band_of_its_spin_eV": 0.15, "hole_mass_mₑ": 3.5, "hole_masses_by_direction_mₑ": {"along b": 1.3, "at 9° from [101]": 14, "at 9° from [10−1]": 38}, "hole_density_of_states_mass_mₑ": 9.9, "effective_density_of_valence_states_at_300_K_per_cm3": 7.8e+20, "distance_to_the_next_valence_band_of_its_spin_eV": 1.16}, "structure": {"cell": {"a": 6.322, "b": 10.936, "c": 6.413, "beta": 108.78}, "sites": [["Li", "2a", 0, 0, 0], ["Li", "4g", 0, 0.3342, 0], ["Sc", "4h", 0, 0.1698, 0.5], ["Ti", "2d", 0, 0.5, 0.5], ["S", "4i", 0.2544, 0, 0.7339], ["S", "8j", 0.2447, 0.3367, 0.7402]], "relaxed_in": "r²SCAN", "starting_structure": "a calculated one from the Alexandria database"}, "ground_state": {"method": "r²SCAN", "program": "dft", "energy_above_hull_meV_per_atom": 18, "magnetic_order": "antiferromagnetic"}, "notes_on_the_results": {"notes": ["The gap of these bands, 0.27 eV, is well under HSE06's, 1.66, but HSE06 can overstate the gaps of such compounds, so either may be the nearer.", "The real crystal may be a metal, without these band edges.", "The magnetic cell is twice as large as the crystal's primitive cell. That folds the bands, so the next band can be the same one, brought from another wavevector.", "The remaining notes are on the crystal's structure and ground state.", "Calculated moments can open a gap as narrow as this crystal's in one that is really a metal, as r²SCAN's do in TaSe₂, though a real gap may also be wider."]}, "run_times": {"this_property": ["r²SCAN single point with band energies, 6 runs (24 atoms, 256 k-points, spin-polarised): from 44 s (bands at 1 k-point) to 2.6 min (bands at 320 k-points) on 16 vCPUs (Intel Xeon), summing to 9.6 min.", "BoltzTraP2, band interpolation and Boltzmann transport (24 atoms, 8 bands, 540 irreducible k-points): 4 s on 4 vCPUs (AMD EPYC).", "Together these used 2.6 vCPU-hours."]}}